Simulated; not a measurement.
{"formula": "Mg12PtIn3", "space_group": "P4/mmm", "property": "orbital make-up of the electronic states", "method": {"name": "r²SCAN, with Löwdin's projections of the states", "program": "our DFT code", "known_error": "In our tests on 61 crystals, our DFT code and VASP agreed within 0.05 eV on a centre and 1 point on a share nine times in ten, but another choice of orbitals often changes a share by 10 to 60% of itself, and typically moves a centre by 0.1 eV, or by 0.3 for an early metal's d and 0.7 for a metal's p."}, "notes": ["Our DFT code projects the states on free atoms' orbitals, made orthogonal by Löwdin's method, and our own script averages over energy, so counts and shares are approximate.", "A shell's centre is the mean energy of the middle 80% of its filled states, over all its element's atoms, and its marks are the means around their 10% and 90% points. Its count includes its share of the bonds, so a formally empty shell has one too.", "Energies are from the Fermi level, and states are counted down to −12 eV, or −17 for In 5s and In 5p. A shell may have gaps between its marks, so its centre is a mean and needn't be a level. Weight in a distant band can pull a mark far out, and the centre too.", "Densities of states are of both spins, and are converged to about 5%, except beside narrow peaks and in dips. Those at the Fermi level are averaged over about 0.1 eV, so beside a steep edge they take in its tail.", "These states are calculated without spin–orbit coupling, which would split In 5p and Pt 5d."], "caution": "Some of these results are doubtful; see the notes after them.", "values": {"filled_shells": {"Pt 5d": {"electrons_per_atom": 9.5, "centre_eV": -3.2, "lower_mark_eV": -4.1, "upper_mark_eV": -2.1}, "In 5s": {"electrons_per_atom": 1.7, "centre_eV": -5.58, "lower_mark_eV": -7.7, "upper_mark_eV": -1.9}, "In 5p": {"electrons_per_atom": 3.6, "centre_eV": -2.5, "lower_mark_eV": -5.3, "upper_mark_eV": -0.5}}, "states_at_the_fermi_level_per_eV_per_atom": 0.38, "mean_states_per_eV_per_atom_in_ranges_from_the_fermi_level": {"−1.5 to 0 eV": 0.36, "−0.3 to 0 eV": 0.39, "0 to 0.3 eV": 0.36, "0 to 1.5 eV": 0.37}, "shares_at_the_fermi_level_percent": {"In 5p": 34, "In 5s": 3, "Pt 5d": 3, "the rest": 60}, "states_at_the_fermi_level_per_eV_per_atom_of_its_element": {"Pt 5d": 0.16, "In 5s": 0.057, "In 5p": 0.7}}, "structure": {"cell": {"a": 4.399, "c": 17.34}, "sites": [["Mg", "1a", 0, 0, 0], ["Mg", "1b", 0, 0, 0.5], ["Mg", "2g", 0, 0, 0.2385], ["Mg", "4i", 0, 0.5, 0.1073], ["Mg", "4i", 0, 0.5, 0.3694], ["Pt", "1c", 0.5, 0.5, 0], ["In", "1d", 0.5, 0.5, 0.5], ["In", "2h", 0.5, 0.5, 0.2401]], "relaxed_in": "r²SCAN", "starting_structure": "a calculated one from the Alexandria database"}, "ground_state": {"method": "r²SCAN", "program": "our DFT code", "energy_above_hull_meV_per_atom": 37, "magnetic_order": "none"}, "notes_on_the_results": {"notes": ["Within 1.5 eV of the Fermi level the density of states, per eV and atom and averaged over about 0.1 eV, is highest (0.41) at +1.00 eV. Within 1.5 eV of the Fermi level it is lowest (0.33) at −1.15 eV.", "The rest of the states lies in shells that aren't named, such as most elements' outer s, or in no orbital, as between the atoms. At the Fermi level it is so large that the named shells are a poor description. Most metals' empty p shells aren't projected on, so their neighbours' counts and shares take in part of that weight."]}, "run_times": {"this_property": ["Our DFT code, r²SCAN single point with density of states (16 atoms, 192 k-points, 900-point k-mesh for the density of states): 35 s on 16 vCPUs (AMD EPYC)."]}}